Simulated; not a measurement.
{"material": "amorphous SiO₂/largely crystalline HfO₂ with an oxide layer of 50% Ce and 50% Te", "family": "dipole layers between amorphous silica and largely crystalline hafnia", "design": {"dopant": "Ce", "codopant": "Te", "share": 50}, "added_cations_1e14_per_cm2": {"Ce": 3.63, "Te": 3.63}, "method": "Learned potentials made this structure. NEP89 quenched the two films, and PET-MAD relaxed them, and then, with every mass set to 25 u, melted the middle of the stack at 5000 K, held it at 3200 K for 4.5 ps, cooled it to 1400 K in 9 ps and then to 100 K, and relaxed it. r²SCAN at 500 eV (PAW, Γ point, dipole correction) then relaxed it for up to 12 steps, towards 0.12 eV/Å. Atoms tagged 0 stayed where the potentials put them, and those tagged 2 moved as one body. The undoped stacks' and crystalline oxides' values were calculated beforehand in the DFT code, with the same PAW files. A threshold shift is the vacuum step of a blank, which is the same stack with a layer of HfO₂, less this stack's.", "check_against_measurements": "This method missed its check: for six elements, differences between mean shifts were 0.32 V off, where 0.25 was allowed and predicting no change gives 0.44. That supports a large change's direction, and not its size. The other quantities are unchecked. No measured shift was compared for Ce. No measured shift was compared for Te.", "limits": "There is no silicon channel, gate metal or fixed charge, and the layer was put at the interface by hand. The potentials have no explicit long-range electrostatics. PET-MAD's energies favour large dipoles more than r²SCAN's do, so it probably exaggerates differences between layers. The slab's free faces can set its gap. The melt's height is fixed by an assumed volume for each oxide, which the added thickness mostly repeats.", "note": "This is one small glass. Its step scatters from glass to glass by 0.6 to 1.2 V, depending on the layer, so only the mean of many is a prediction. A state's shares are as the DFT code divides it among the atoms, and another division would give other shares.", "zero_of_the_shifts": "The blank only adds HfO₂ to HfO₂, which should shift nothing, yet its vacuum step lies 0.26 ± 0.05 V from that of the stack with no layer, for an unknown cause. So the zero of these shifts is unsure by about that much, and those from the blank were mostly more negative than the measured ones.", "threshold_shift_of_all_cells_V": {"mean": -0.607, "standard_error": 0.07, "cells": 121, "mean_from_the_stack_with_no_layer": -0.352}, "r2SCAN": {"vacuum_step_hafnia_less_silica_eV": -1.943, "slab_gap_eV": 1.503, "highest_filled_state_shares": {"O": 0.81, "Si": 0.0, "Hf": 0.01, "Te": 0.09, "Ce": 0.08}, "lowest_empty_state_shares": {"O": 0.04, "Si": 0.0, "Hf": 0.0, "Te": 0.0, "Ce": 0.95}, "threshold_shift_V": 0.384, "largest_force_left_eV_per_angstrom": 0.064, "dopants": {"Ce": {"effective_coordination_number": 5.01, "oxygen_bond_angstrom": 2.239, "share_of_its_oxygens_on_Si": 0.32, "share_of_its_oxygens_on_Hf": 0.64}, "Te": {"effective_coordination_number": 3.15, "oxygen_bond_angstrom": 1.911, "share_of_its_oxygens_on_Si": 0.31, "share_of_its_oxygens_on_Hf": 0.38}}, "Si_O_Si_bridges": 40, "oxygens_on_one_Si": 16, "O_O_bonds": 0}, "structure_from_the_learned_potentials": {"cell_angstrom": [10.5, 10.5, 30.0], "elements": "O O Si O O O O Si Si O O Si O O O Si O O Si Si Si O O Si O O O Si O O Si Si O O O O O Si Si O O O Si Si O O Si O O Si O O O O O O O O O Si O Si Si O O O O Si Si O O Si O Hf O Hf O Hf Hf O O Hf Hf O O O O Hf O O O O O O O Hf O Hf O Hf O Hf O O Hf O O Hf O O O Hf O Hf O O O O O Hf O O O Hf O O O O Hf Hf O Hf Hf Hf O O O Hf O O O O O Hf O Te O O O O Te Ce O O Te O O Te Ce O O O O O Ce O O Ce", "tags": "011101000101001110010010000011001100010010101110111010100001101011110111112211121121222211222112111112122111222222221111121112121221121222211222111111111111111111111111", "positions_angstrom": [[2.293, 9.936, 7.272], [7.889, 0.532, 9.992], [4.528, 6.478, 14.329], [3.236, 5.225, 11.006], [10.026, 10.475, 7.477], [9.499, 7.94, 11.876], [7.614, 9.796, 6.168], [3.198, 8.731, 6.678], [0.568, 2.601, 8.745], [3.416, 2.225, 18.357], [9.346, 1.275, 5.38], [3.924, 1.221, 11.173], [1.461, 1.271, 8.753], [9.196, 4.045, 5.512], [7.841, 6.016, 16.692], [6.619, 6.192, 9.82], [9.935, 7.772, 14.548], [6.15, 9.936, 8.324], [1.002, 10.329, 8.172], [7.867, 4.271, 11.659], [3.392, 6.002, 7.554], [3.493, 7.612, 7.831], [9.19, 5.227, 11.523], [0.441, 7.893, 5.878], [5.853, 1.203, 6.362], [0.282, 7.858, 7.519], [1.754, 5.787, 7.62], [6.083, 5.442, 6.82], [8.004, 7.003, 9.989], [5.415, 0.63, 10.833], [0.398, 6.431, 8.33], [9.341, 2.633, 6.301], [6.825, 4.718, 10.485], [3.7, 2.683, 10.448], [2.081, 8.043, 5.606], [0.166, 2.857, 7.203], [4.703, 9.292, 6.196], [3.087, 4.067, 9.832], [6.062, 10.117, 6.708], [10.09, 9.16, 5.296], [7.272, 4.489, 13.128], [6.029, 2.026, 8.823], [3.905, 6.725, 11.24], [9.2, 10.286, 6.072], [1.004, 9.374, 9.516], [1.536, 3.752, 9.42], [6.378, 0.996, 18.078], [9.614, 5.577, 7.734], [9.806, 0.664, 11.746], [0.207, 6.391, 14.769], [9.77, 2.41, 9.665], [6.267, 6.156, 8.262], [4.14, 6.948, 12.834], [4.55, 5.86, 6.353], [2.996, 0.046, 10.611], [10.116, 6.56, 5.366], [7.469, 5.895, 6.046], [5.995, 3.833, 6.823], [8.076, 2.392, 7.281], [6.357, 0.588, 9.507], [6.077, 6.356, 14.743], [9.087, 5.544, 6.157], [8.927, 1.54, 10.743], [3.85, 4.76, 8.524], [3.829, 7.392, 15.446], [2.951, 7.849, 10.605], [5.358, 6.877, 10.56], [2.073, 9.222, 10.737], [6.465, 2.39, 7.306], [8.106, 2.679, 11.564], [0.197, 6.588, 9.902], [9.359, 6.727, 10.864], [1.239, 0.471, 14.257], [7.682, 6.796, 20.804], [4.687, 0.528, 22.694], [8.179, 1.79, 24.273], [9.908, 9.682, 21.019], [1.162, 1.795, 20.625], [1.084, 8.643, 20.302], [6.425, 2.941, 24.702], [3.881, 4.92, 14.456], [8.188, 3.388, 20.247], [9.925, 4.375, 23.171], [9.908, 7.144, 20.387], [4.686, 5.778, 22.689], [9.932, 0.499, 24.647], [1.175, 0.533, 22.69], [4.681, 7.037, 24.27], [1.774, 3.942, 15.731], [3.335, 1.591, 15.672], [9.934, 8.19, 24.7], [8.182, 8.506, 22.887], [4.684, 8.504, 22.882], [9.704, 4.513, 21.101], [8.11, 8.596, 16.776], [4.68, 1.79, 24.273], [10.413, 5.554, 18.172], [4.78, 9.123, 20.241], [2.62, 9.642, 16.563], [7.482, 4.823, 15.032], [5.179, 0.239, 19.003], [1.176, 1.79, 24.272], [1.118, 3.482, 19.582], [1.176, 3.257, 22.88], [1.178, 7.041, 24.267], [2.945, 9.312, 21.04], [1.064, 8.29, 18.368], [2.23, 0.852, 17.495], [6.435, 0.5, 24.645], [4.679, 3.252, 22.878], [2.928, 5.748, 24.632], [9.932, 9.627, 23.174], [8.174, 5.783, 22.69], [2.927, 4.371, 23.168], [8.176, 3.256, 22.882], [1.17, 5.781, 22.687], [7.675, 7.319, 18.889], [6.995, 4.952, 20.739], [6.382, 0.676, 16.469], [2.68, 7.65, 17.055], [2.213, 6.695, 20.327], [2.929, 8.188, 24.698], [8.667, 3.437, 18.382], [4.13, 6.105, 19.577], [6.647, 9.562, 21.064], [6.43, 5.748, 24.646], [4.3, 4.218, 20.087], [6.429, 8.19, 24.704], [4.69, 2.309, 20.113], [6.434, 9.623, 23.176], [8.187, 0.532, 22.692], [0.633, 5.43, 20.002], [8.219, 0.327, 20.591], [6.428, 4.375, 23.173], [1.095, 6.81, 16.086], [9.926, 2.942, 24.7], [2.929, 0.498, 24.641], [8.18, 7.038, 24.274], [2.928, 2.939, 24.698], [8.36, 2.846, 15.481], [5.62, 7.267, 20.552], [1.181, 8.507, 22.876], [9.925, 5.749, 24.642], [2.932, 9.623, 23.173], [6.742, 2.006, 20.77], [3.063, 0.231, 14.358], [3.064, 5.712, 17.864], [3.658, 1.423, 12.787], [4.037, 8.109, 18.663], [9.541, 1.868, 20.714], [7.233, 1.426, 14.875], [9.651, 7.515, 17.402], [0.542, 1.674, 17.035], [1.423, 0.264, 19.371], [2.2, 4.165, 13.947], [8.5, 0.143, 14.551], [5.927, 3.778, 15.802], [6.535, 7.262, 17.271], [4.352, 3.872, 17.064], [3.048, 1.945, 21.122], [9.66, 5.184, 15.151], [1.251, 5.803, 13.617], [7.788, 0.488, 18.67], [1.492, 9.17, 12.228], [10.225, 3.553, 17.034], [5.954, 2.551, 18.323], [5.59, 5.707, 18.082], [10.112, 9.578, 13.153]]}, "structure_after_r2SCAN": {"cell_angstrom": [10.5, 10.5, 30.0], "elements": "O O Si O O O O Si Si O O Si O O O Si O O Si Si Si O O Si O O O Si O O Si Si O O O O O Si Si O O O Si Si O O Si O O Si O O O O O O O O O Si O Si Si O O O O Si Si O O Si O Hf O Hf O Hf Hf O O Hf Hf O O O O Hf O O O O O O O Hf O Hf O Hf O Hf O O Hf O O Hf O O O Hf O Hf O O O O O Hf O O O Hf O O O O Hf Hf O Hf Hf Hf O O O Hf O O O O O Hf O Te O O O O Te Ce O O Te O O Te Ce O O O O O Ce O O Ce", "tags": "011101000101001110010010000011001100010010101110111010100001101011110111112211121121222211222112111112122111222222221111121112121221121222211222111111111111111111111111", "positions_angstrom": [[2.293, 9.936, 7.272], [7.874, 0.55, 10.011], [4.357, 6.512, 14.277], [3.182, 5.246, 10.984], [10.026, 10.475, 7.477], [9.5, 7.929, 11.862], [7.614, 9.796, 6.168], [3.198, 8.731, 6.678], [0.568, 2.601, 8.745], [3.21, 2.279, 18.228], [9.346, 1.275, 5.38], [3.912, 1.245, 11.168], [1.461, 1.271, 8.753], [9.196, 4.045, 5.512], [7.673, 6.021, 16.576], [6.62, 6.165, 9.811], [9.784, 7.793, 14.547], [6.15, 9.936, 8.324], [1.002, 10.329, 8.172], [7.844, 4.268, 11.619], [3.392, 6.002, 7.554], [3.493, 7.612, 7.831], [9.168, 5.222, 11.528], [0.441, 7.893, 5.878], [5.853, 1.203, 6.362], [0.282, 7.858, 7.519], [1.754, 5.787, 7.62], [6.083, 5.442, 6.82], [7.988, 6.997, 10.002], [5.391, 0.625, 10.826], [0.398, 6.431, 8.33], [9.341, 2.633, 6.301], [6.859, 4.662, 10.386], [3.702, 2.704, 10.443], [2.081, 8.043, 5.606], [0.166, 2.857, 7.203], [4.703, 9.292, 6.196], [3.075, 4.074, 9.822], [6.062, 10.117, 6.708], [10.09, 9.16, 5.296], [7.125, 4.544, 13.025], [6.029, 2.026, 8.823], [3.873, 6.738, 11.196], [9.2, 10.286, 6.072], [0.996, 9.382, 9.518], [1.529, 3.753, 9.415], [6.184, 1.029, 17.899], [9.614, 5.577, 7.734], [9.855, 0.688, 11.691], [0.057, 6.394, 14.673], [9.753, 2.437, 9.65], [6.267, 6.156, 8.262], [4.038, 6.999, 12.785], [4.55, 5.86, 6.353], [2.953, 0.08, 10.651], [10.116, 6.56, 5.366], [7.469, 5.895, 6.046], [5.995, 3.833, 6.823], [8.076, 2.392, 7.281], [6.345, 0.59, 9.507], [5.899, 6.365, 14.713], [9.087, 5.544, 6.157], [8.929, 1.558, 10.732], [3.85, 4.76, 8.524], [3.673, 7.454, 15.372], [2.969, 7.885, 10.535], [5.356, 6.813, 10.578], [2.061, 9.23, 10.741], [6.465, 2.39, 7.306], [8.134, 2.68, 11.608], [0.192, 6.571, 9.902], [9.35, 6.714, 10.856], [1.186, 0.551, 14.143], [7.517, 6.853, 20.643], [4.492, 0.597, 22.528], [7.984, 1.859, 24.107], [9.725, 9.758, 20.855], [0.967, 1.828, 20.501], [0.899, 8.696, 20.154], [6.23, 3.01, 24.536], [3.671, 4.976, 14.4], [7.99, 3.451, 20.085], [9.73, 4.445, 23.005], [9.736, 7.204, 20.274], [4.491, 5.847, 22.523], [9.737, 0.569, 24.482], [0.98, 0.602, 22.524], [4.486, 7.107, 24.105], [1.559, 3.908, 15.552], [3.217, 1.611, 15.608], [9.739, 8.26, 24.534], [7.987, 8.575, 22.721], [4.488, 8.574, 22.716], [9.492, 4.589, 20.942], [7.896, 8.611, 16.564], [4.484, 1.859, 24.108], [10.218, 5.586, 18.046], [4.598, 9.169, 20.088], [2.398, 9.658, 16.454], [7.3, 4.826, 14.935], [4.989, 0.264, 18.819], [0.981, 1.86, 24.106], [0.954, 3.543, 19.51], [0.981, 3.326, 22.715], [0.983, 7.11, 24.101], [2.761, 9.36, 20.887], [0.857, 8.311, 18.232], [2.039, 0.885, 17.358], [6.24, 0.569, 24.479], [4.484, 3.321, 22.713], [2.733, 5.817, 24.467], [9.736, 9.697, 23.008], [7.979, 5.853, 22.524], [2.732, 4.44, 23.002], [7.981, 3.326, 22.717], [0.975, 5.85, 22.521], [7.519, 7.371, 18.726], [6.799, 5.017, 20.581], [6.214, 0.718, 16.29], [2.502, 7.675, 16.959], [2.058, 6.727, 20.178], [2.734, 8.257, 24.533], [8.459, 3.476, 18.221], [3.982, 6.134, 19.459], [6.455, 9.642, 20.904], [6.234, 5.817, 24.48], [4.137, 4.235, 19.917], [6.234, 8.259, 24.538], [4.492, 2.329, 19.984], [6.239, 9.692, 23.01], [7.992, 0.602, 22.526], [0.452, 5.485, 19.864], [8.031, 0.388, 20.422], [6.232, 4.444, 23.007], [0.962, 6.761, 15.99], [9.731, 3.011, 24.534], [2.734, 0.568, 24.475], [7.985, 7.107, 24.109], [2.733, 3.009, 24.532], [8.202, 2.863, 15.348], [5.463, 7.331, 20.41], [0.986, 8.577, 22.711], [9.73, 5.818, 24.477], [2.737, 9.693, 23.008], [6.555, 2.064, 20.608], [2.997, 0.272, 14.277], [2.897, 5.719, 17.746], [3.658, 1.474, 12.786], [3.857, 8.135, 18.538], [9.34, 1.936, 20.552], [7.095, 1.448, 14.708], [9.474, 7.566, 17.194], [0.348, 1.714, 16.944], [1.255, 0.304, 19.234], [2.037, 4.197, 13.804], [8.386, 0.194, 14.415], [5.743, 3.754, 15.64], [6.371, 7.28, 17.121], [4.176, 3.887, 16.949], [2.852, 1.992, 20.998], [9.504, 5.187, 15.027], [1.084, 5.829, 13.502], [7.595, 0.536, 18.506], [1.486, 9.129, 12.235], [10.042, 3.611, 16.883], [5.75, 2.577, 18.165], [5.416, 5.73, 17.94], [10.067, 9.602, 13.11]]}, "run_times": ["melt and quench of 2 cells with the learned potential PET-MAD, 64 runs (168 atoms): 3,313 to 7,117 s each on 4 vCPUs (AMD EPYC).", "r²SCAN relaxation, 127 runs (168 atoms): 425 to 18,325 s each on 16 vCPUs (AMD EPYC, Intel Xeon).", "HSE06 single point, 4 runs (168 atoms): 764 to 3,109 s each on 16 vCPUs (AMD EPYC, Intel Xeon)."]}